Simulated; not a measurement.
{"formula": "Cu2CdGeTeS3", "space_group": "Cm", "property": "point defect", "of": {"defect": "N on S's site", "site": ["S", "2a", 0.8784, 0, 0.7346]}, "method": {"name": "r²SCAN supercell at one k-point, searched from several starting structures in PBEsol, corrected for its size, and set against HSE06's band edges", "program": "VASP 6.6.1, with our DFT code for the band edges and the permittivity, and pydefect 0.10.1 for the correction", "known_error": "Twenty-four acceptors' levels were 0.26 eV from measured ones on average, and mostly too deep; formation energies were 0.5 eV off for Schottky and Frenkel pairs, nearly all in halides, and a like calculation of neutral oxygen vacancies was 0.8 eV off."}, "notes": ["N₂ is taken as no richer than at 1000 K and 1 bar, and all else is at 0 K.", "The remaining notes are on the crystal's structure and ground state.", "r²SCAN puts Cu's and Ag's filled d levels too high, so such a compound's gap is typically 0.6 to 1.1 eV too narrow, and can close."], "caution": "Some of these results are doubtful; see the notes after them.", "structure": {"cell": {"a": 8.033, "b": 7.992, "c": 6.672, "beta": 125.58}, "sites": [["Cu", "4b", 0, 0.2234, 0], ["Cd", "2a", 0.4881, 0, 0.4547], ["Ge", "2a", 0.9656, 0, 0.4669], ["Te", "2a", 0.3575, 0, 0.7596], ["S", "2a", 0.8784, 0, 0.7346], ["S", "4b", 0.3474, 0.2754, 0.2073]], "relaxed_in": "r²SCAN", "starting_structure": "a calculated one from the Open Quantum Materials Database"}, "values": {"host_band_gap_eV": 1.2, "stable_charges": [0, -1], "transition_levels": [{"charges": "0/-1", "above_valence_band_eV": 0.89, "below_conduction_band_eV": 0.31}], "formation_energy_with_fermi_level_at_valence_band_top_eV": {"0": 2.29, "-1": 3.18}, "formation_energy_with_fermi_level_in_mid_gap_eV": 2.29, "growth_for_these_energies": {"favours_the_defect": "most", "chemical_potentials_from_elements_at_0_K_eV": {"N": -1.03, "S": -0.64}, "in_equilibrium_with": ["the phases into which the crystal would decompose, in its place", "elemental Ge", "N₂ gas at 1000 K and 1 bar", "solid CdTe from the Materials Project", "solid GeTe from Alexandria", "solid Cu₅Ge₂S₇ (structure by analogy)", "solid Cu₂CdGeS₄ from the Materials Project"]}, "unpaired_electrons": {"0": 1, "-1": 0}}, "ground_state": {"method": "r²SCAN", "program": "our DFT code", "energy_above_hull_meV_per_atom": 41, "magnetic_order": "none"}, "notes_on_the_results": {"notes": ["Charges from +1 to −1 were calculated, in a supercell of 48 atoms whose images lie 10.4 Å apart. There, at one mean-value k-point, away from Γ, VASP relaxed eleven defect structures with PBEsol, and then, with r²SCAN, the best at each charge that the defect held. A relaxation stops, often at its first step in the second functional, once it is predicted to gain under 4 meV more in the first or 8 meV in the second, and that gain is counted. One that runs out of steps may have up to 50 meV left. The size correction (after Kumagai and Oba) uses a static permittivity of 11.2 to 11.7 by axis, from our DFT code's perturbation theory with r²SCAN. That functional gives this crystal a direct gap of only 0.50 eV, so the permittivity is a rough one, from a coarse k-mesh that avoids the points of high symmetry. Of two sites it is on the one that is lowest at a charge of −1, by 0.11 eV in PBEsol. Its other charges were started only there, and on another site its levels may differ.", "Aligned by the mean electrostatic potential, HSE06's valence-band top lies 0.57 eV below r²SCAN's, and its conduction-band bottom 0.12 eV above r²SCAN's, whose gap is 0.52 eV with the supercell's settings. These values leave out spin–orbit coupling, which hardly changes the ground state's gap. Unless it is said below, a deep level stays put while those edges move, so its depth changes by that edge's shift.", "At a charge of −1, it has 1 Ge at 1.83 Å, 2 Cu at 1.99 Å and 1 Cd at 2.19 Å, where S had 1 Ge at 2.27 Å, 2 Cu at 2.29 Å and 1 Cd at 2.55 Å. At a charge of 0, with one unpaired electron and 63% of the atoms' spin on two Cu and one N, it has 1 Ge at 1.85 Å, 2 Cu at 1.91 Å and 1 Cd at 2.24 Å, where S had 1 Ge at 2.27 Å, 2 Cu at 2.29 Å and 1 Cd at 2.55 Å, and lies 0.3 Å off the site, and 2 Cu atoms have moved 0.8 to 0.9 Å towards the defect's site.", "These energies put the crystal 41 meV per atom above its competing phases of other formulas, so it is taken as level with them, which narrows the chemical potentials' range or fixes them.", "The following capture's numbers are only for information, and aren't settled, since its level may in truth be shallow. At a charge of −1 the defect can capture a hole from the valence-band top, which frees 0.89 eV. The atoms then move, by 8.6 amu^½ Å in mass-weighted distance, and give 0.29 eV to phonons, so the emission peaks at 0.60 eV. Of that relaxation, 0.04 eV is the correction for the cell's size, mostly for the ions' polarisation beyond it. The motion and its forces are only those within the cell. By the forces that set off that motion, the phonons' mean energy is 15 meV, and so the Huang–Rhys factor is 19. That makes the band 0.16 eV wide at half its height in the cold, and 0.29 eV at 300 K. The two states' parabolas cross 0.32 eV up, which is the classical barrier to capture without light. Any error in HSE06's gap passes into these energies.", "With the Fermi level at the valence-band top, the formation energy is 5.28 eV at a charge of +1. By these runs that charge is never stable, and in a larger cell the defect may not keep it.", "The depth of the level (0/−1) is nearly all the valence-band top's move to HSE06's and the size correction, so it may in truth be shallow. Only the nearest neighbours are listed, so longer bonds may be left out."]}, "run_times": {"this_property": ["Our DFT code, r²SCAN single point (8 atoms, 60 k-points): 6 s on 4 vCPUs (AMD EPYC).", "Our DFT code, HSE06 single point with band energies (8 atoms, 80 k-points, bands at 1 k-point): 44 s on 16 vCPUs (AMD EPYC).", "Our DFT code, r²SCAN single point with band energies (8 atoms, 5×5×5 k-mesh, bands at 4 k-points): 11 s on 4 vCPUs (AMD EPYC).", "Our DFT code, r²SCAN DFPT permittivity and Born charges with their ground state (8 atoms, 48 k-points): 69 s on 16 vCPUs (AMD EPYC).", "Our DFT code, r²SCAN DFPT Γ-point phonons with their ground state (8 atoms, 48 k-points): 9.9 min on 16 vCPUs (AMD EPYC).", "pydefect, finite-size charge corrections, 17 runs: 2 to 4 s each on 4 vCPUs (AMD EPYC), summing to 46 s.", "Its runs, timed or not, include those on the perfect crystal, and any on an element, but not those behind its hull of competing phases."]}}